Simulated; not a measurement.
{"formula": "ThC2", "space_group": "C2/c", "property": "relaxed structure and ground state", "method": {"name": "SCAN", "program": "VASP 6.6.1", "in_general": "The crystal is relaxed with density functional theory in VASP, a plane-wave PAW code, using SCAN, a meta-GGA functional, with spin. DFT starts from a learned potential's guess (PET-MAD or PET-OMat) where that lies near the starting structure, and from the starting structure too where the guess goes far. A few collinear magnetic orders are tried wherever a moment survives, and the relaxation keeps the starting symmetry unless such an order lowers it. All this is at 0 K, for perfectly ordered crystals, without zero-point energy, spin–orbit coupling, a Hubbard U or long-range dispersion forces. VASP gives the energies, forces and stresses, and our own optimiser moves the atoms and the cell, with the stress corrected for the finite cutoff."}, "notes": ["Thorium has no stable isotope, so this crystal is radioactive."], "structure": {"cell": {"a": 6.729, "b": 4.24, "c": 6.725, "beta": 103.38}, "sites": [["Th", "4e", 0, 0.2106, 0.25], ["C", "8f", 0.1989, 0.3669, 0.9467]], "relaxed_in": "SCAN", "starting_structure": "a calculated one from the Materials Project", "before_relaxation": {"space_group": "C2/c", "cell": {"a": 6.728, "b": 4.269, "c": 6.728, "beta": 103.74}, "sites": [["Th", "4e", 0, 0.2111, 0.25], ["C", "8f", 0.1994, 0.3677, 0.9469]]}}, "values": {"volume_Å3_per_atom": 15.56, "density_g_per_cm3": 9.11, "formation_energy_eV_per_atom": -0.326, "band_gap_eV": 0.0, "magnetic_order": "none"}, "notes_on_the_results": {"notes": ["Relaxed ThC₂: space group C2/c, 6 atoms in the primitive cell, 15.56 Å³ per atom, 9.11 g/cm³", "Neighbours: Th has 10 C at 2.44 to 2.95 Å and 6 Th (2 at 3.81 and 4 at 3.98 Å). C has 1 C at 1.32 Å and 5 Th at 2.44 to 2.95 Å.", "Formation energy: −0.326 eV per atom, from fcc Th (space group Fm-3m) and graphite (space group P6_3/mmc).", "Magnetism: no moments. No lower state came from starting with parallel spins.", "Band gap (SCAN): none, so it is a metal. The density of states at the Fermi level, averaged over about 0.1 eV, is 0.34 per eV per atom."]}, "run_times": {"this_calculation": ["VASP, SCAN single point, 4 runs (6 atoms): from 75 s (63 k-points, spin-polarised, light settings) to 2.9 min (500 k-points) on 4 vCPUs (AMD EPYC), summing to 8.1 min.", "The learned potential PET-OMat, finite-difference Hessian to precondition DFT's relaxation, 2 runs (6 atoms): 9 s each on 4 vCPUs.", "VASP, SCAN relaxation, 2 runs (6 atoms): 2.9 min (240 k-points, 5 steps) and 4.4 min (500 k-points, 4 steps) on 16 vCPUs (AMD EPYC).", "VASP, SCAN single point with band energies (6 atoms, 500 k-points, bands at 356 k-points): 3.0 min on 16 vCPUs (Intel Xeon).", "Together these used 3.3 vCPU-hours."]}}